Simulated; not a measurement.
{"formula": "Pr4NS3Cl3", "space_group": "P6_3mc", "property": "large polarons", "method": {"name": "r²SCAN, by Fröhlich's model and Feynman's solution of it, from the band masses, the Born charges and the vibrations at Γ", "program": "our DFT code", "known_error": "In our tests on six simple semiconductors and halides, the electrons' coupling lay within 20% of the value that follows from measurements in five (listed by Devreese, arXiv:cond-mat/0004497) and was half of it in CuCl (whose measured phonon we took from memory), and holes, edges of d or f bands and compounds of Pb, Bi or Po weren't tested; none of those tests used our PAW files with 4f in the core."}, "notes": ["With 4f held in the core, the band edges are those of the other electrons, and the real crystal may have a 4f level between them.", "Masses are in electron masses, at the polar phonons' energy from each band edge, and α is the Fröhlich coupling. The model leaves out short-range forces, which can trap a carrier whatever its α.", "Here k is in the reciprocal vectors of the cell that is given.", "The remaining notes are on the crystal's structure and ground state.", "Pr is calculated as trivalent, with its 4f electrons held in the core, so their moment and levels are left out. Its PAW file is pslibrary's, regenerated with an added f projector that was set by agreement with VASP.", "The gap in r²SCAN is usually too narrow, but the 4f levels that are left out, above all Pr's and Tb's, can really lie inside a wide gap, and make the real one narrower still."], "values": {"electron_frohlich_coupling": null, "electron_polaron_binding_meV": null, "electron_polaron_mass_m_e": null, "hole_frohlich_coupling": null, "hole_polaron_binding_meV": null, "hole_polaron_mass_m_e": null, "mean_longitudinal_polar_phonon_meV": 37}, "structure": {"cell": {"a": 9.407, "c": 6.938}, "sites": [["Pr", "2b", "1/3", "2/3", 0], ["Pr", "6c", 0.2014, 0.7986, 0.4639], ["N", "2b", "1/3", "2/3", 0.3438], ["S", "6c", 0.4682, 0.5318, 0.743], ["Cl", "6c", 0.1312, 0.8688, 0.0729]], "relaxed_in": "r²SCAN", "starting_structure": "a measured one from the Crystallography Open Database"}, "ground_state": {"method": "r²SCAN", "program": "our DFT code", "energy_above_hull_meV_per_atom": 0, "magnetic_order_without_4f_moments": "none"}, "notes_on_the_results": {"notes": ["ε∞ is 5.28 and ε₀ is 14.7, and 1/ε∞ − 1/ε₀, as a mean over directions, is 0.122. The longitudinal polar modes that screen most lie between 27 and 67 meV.", "Electrons, at Γ: the conductivity mass is 2.7, and α uses ⟨√m⟩² = 2.6, over 2 bands. Summed over the polar modes, α is 3.81, and with a mean phonon of 37 meV the length √(ħ/2mω) is 6.4 Å. The polaron is bound by 149 meV, and its mass is 9.4. With the band's anisotropy, the coupling is taken to add to the polaron's mass as α = 4.82 would in a round band. The bands' mixing, which is left out, would make the polaron heavier. By direction and band, the masses run from about 1.1 to 7.0 or more, so one mass stands for them only roughly. None of these numbers for the electrons counts as a value, since in r²SCAN another valley at a point near k = (0.5, 0, 0.34), or a flat stretch of the band, lies within 0.05 eV of their edge, and the model leaves that out.", "Holes, at a point near k = (0.1, 0.04, 0): the conductivity mass is 1.2, and α uses ⟨√m⟩² = 1.7. Summed over the polar modes, α is 3.10, and with a mean phonon of 37 meV the length √(ħ/2mω) is 7.9 Å. The polaron is bound by 119 meV, and its mass is 3.5. With the band's anisotropy, the coupling is taken to add to the polaron's mass as α = 4.30 would in a round band. By direction and band, the masses run from about 0.51 to 4.3 or more, so one mass stands for them only roughly. None of these numbers for the holes counts as a value, since in r²SCAN another valley at H, or a flat stretch of the band, lies within 0.05 eV of their edge, and the model leaves that out."]}, "run_times": {"this_property": ["Our DFT code, r²SCAN DFPT Γ-point phonons, permittivity and Born charges with their ground state (22 atoms, 36 k-points, 6×6×6 k-mesh for the field's response in a reduced basis): 17 min on 16 vCPUs (Intel Xeon).", "Our DFT code, r²SCAN single point with band energies, 6 runs (22 atoms, 36 k-points): from 12 s (bands at 15 k-points) to 74 s (bands at 197 k-points) on 16 vCPUs (Intel Xeon), summing to 2.9 min.", "Our DFT code, r²SCAN single point with band energies (22 atoms, 36 k-points, bands at 1 k-point): 29 s on 4 vCPUs (Intel Xeon).", "Together these used 5.2 vCPU-hours."]}}